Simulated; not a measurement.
{"formula": "SrCuScSe2S", "space_group": "Cmcm", "property": "point defect", "of": {"defect": "N on Se's site"}, "method": {"name": "r²SCAN supercell at one k-point, searched from several starting structures in PBEsol, corrected for its size, and set against HSE06's band edges", "program": "VASP 6.6.1, with our DFT code for the band edges and the permittivity, and pydefect 0.10.1 for the correction", "known_error": "Twenty-four acceptors' levels were 0.26 eV from measured ones on average, and mostly too deep, and localised holes were up to 0.8 eV too deep; formation energies were 0.5 eV off for Schottky and Frenkel pairs, nearly all in halides, and a like calculation of neutral oxygen vacancies was 0.8 eV off."}, "notes": ["Charges from +1 to −1 were calculated, in a supercell of 60 atoms whose images lie 9.9 Å apart. There, at one mean-value k-point, away from Γ, VASP relaxed eight defect structures with PBEsol, and then, with r²SCAN, the best at each charge that the defect held. A relaxation stops, often at its first step in the second functional, once it is predicted to gain under 4 meV more in the first or 8 meV in the second, and that gain is counted. One that runs out of steps may have up to 50 meV left. The size correction (after Kumagai and Oba) uses a static permittivity of 14 to 21 by axis.", "N₂ is taken as no richer than at 1000 K and 1 bar, and all else is at 0 K.", "Only the nearest neighbours are listed, so longer bonds may be left out.", "The remaining notes are on the crystal's structure and ground state.", "r²SCAN puts Cu's and Ag's filled d levels too high, so such a compound's gap is typically 0.6 to 1.1 eV too narrow, and can close."], "caution": "Some of these results are doubtful; see the notes after them.", "values": {"host_band_gap_eV": 1.62, "stable_charges": [0, -1], "further_charges_may_be_stable": true, "transition_levels": [{"charges": "0/-1", "above_valence_band_eV": 0.13, "below_conduction_band_eV": 1.48}], "formation_energy_with_fermi_level_at_valence_band_top_eV": {"0": 3.04, "-1": 3.18}, "formation_energy_with_fermi_level_in_mid_gap_eV": 2.37, "growth_for_these_energies": {"favours_the_defect": "most", "chemical_potentials_from_elements_at_0_K_eV": {"N": -1.03, "Se": -0.9}, "in_equilibrium_with": ["elemental Cu", "N₂ gas at 1000 K and 1 bar", "solid SrSe from the Materials Project", "solid SrSc₂S₄ from the Materials Project", "solid SrSc₂Se₄ (structure by analogy)"]}, "unpaired_electrons": {"0": 1, "-1": 0}}, "structure": {"cell": {"a": 3.935, "b": 13.292, "c": 9.914}, "sites": [["Sr", "4c", 0, 0.2606, 0.25], ["Cu", "4c", 0, 0.5253, 0.25], ["Sc", "4a", 0, 0, 0], ["Se", "8f", 0, 0.3635, 0.5564], ["S", "4c", 0, 0.9319, 0.25]], "relaxed_in": "r²SCAN", "starting_structure": "a calculated one from the Open Quantum Materials Database"}, "ground_state": {"method": "r²SCAN", "program": "our DFT code", "energy_above_hull_meV_per_atom": 0, "magnetic_order": "none"}, "notes_on_the_results": {"notes": ["Aligned by the mean electrostatic potential, HSE06's valence-band top lies 0.49 eV below r²SCAN's, and its conduction-band bottom 0.15 eV above r²SCAN's, whose gap is 0.98 eV with the supercell's settings. Unless it is said below, a deep level stays put while those edges move, so its depth changes by that edge's shift.", "At the level (0/−1) the hole is localised on a single Cu (one with 1 N, 2 S and 1 Se neighbours). Its energy is taken from the orbital that it empties, in the distorted cell with that orbital filled, since r²SCAN would spread it out, and moves with the valence-band top from r²SCAN to HSE06. In our tests holes that spread this far over their neighbours came out 0.2 to 0.3 eV too deep in a cell of the usual size. So this acceptor may really be shallow. It isn't known whether the defect can turn positive, since no starting structure put a second hole into the first one's distortion.", "At a charge of −1, it has 1 Cu at 1.99 Å and 2 Sc at 2.01 Å, where Se had 1 Cu at 2.42 Å, 2 Sc at 2.73 Å and 3 Sr at 3.21 to 3.33 Å (of which 3 Sr are now 3.41 to 3.58 Å away), and lies 0.5 Å off the site. At a charge of 0 the defect has the localised hole. 44% of its orbital is on one Cu, with 14% on one N nearby. The Cu's bond to N, of 1.99 Å, shortens by 0.09 Å, its bond to Se, of 2.39 Å, hardly changes, and its 2 bonds to S, of 2.39 Å, shorten by 0.01 Å.", "These further numbers aren't settled. The distortion that traps the hole costs 0.34 eV, so that its light would peak at 1.14 eV."]}, "run_times": {"this_property": ["Our DFT code, r²SCAN single point (12 atoms, 48 k-points): 14 s on 4 vCPUs (Intel Xeon).", "Our DFT code, HSE06 single point with band energies (12 atoms, 81 k-points, bands at 1 k-point): 94 s on 16 vCPUs (AMD EPYC).", "Our DFT code, r²SCAN single point with band energies (12 atoms, 96 k-points, bands at 4 k-points): 33 s on 4 vCPUs (Intel Xeon).", "Our DFT code, r²SCAN DFPT Γ-point phonons, permittivity and Born charges with their ground state (12 atoms, 96 k-points, further k-points of its own for the field's response): 53 s on 16 vCPUs (AMD EPYC).", "pydefect, finite-size charge corrections, 10 runs: 2 to 3 s each on 4 vCPUs (AMD EPYC), summing to 23 s.", "Its runs, timed or not, include those on the perfect crystal, and any on an element, but not those behind its hull of competing phases."]}}